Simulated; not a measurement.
{"formula": "LiSc2RuO6", "space_group": "P2_1/c", "property": "magnetic ground state among collinear orders", "method": {"name": "r²SCAN", "program": "dft", "known_error": "On insulators without a U in our tests, it told rightly whether a magnet has a net moment or is an antiferromagnet in 124 of 135, missed measured ordered moments by 0.4 μB on average, and gave an order to 9 of 22 that really have none. Its competing phases and elements may have used any of our builds. Put on one zero, their energies agreed within 0.13 meV per atom in nine of ten, but about one magnetic run in fifty ended in another state."}, "notes": ["The moments are spins alone, and a site's is that within a sphere whose radius is about 0.4 of its atom's shortest bond. That holds only a third to three quarters of a 4d or 5d ion's spin.", "A label such as O1 counts that element's sites, in the structure's order."], "caution": "Some of these results are doubtful; see the notes after them.", "values": {"magnetic_order": "antiferromagnetic", "kind_of_order_is_decided_in_this_method": true, "net_moment_μB_per_formula_unit": 0.0, "site_moments_μB": {"Ru": [1.55, -1.55], "O1": [0.15, -0.15], "O2": [0.1, -0.1], "O3": [0.1, -0.1]}, "list_of_orders": [{"order": "the ground state's order (spins opposed in none of the Ru–Ru pairs at 5.02 Å, all at 5.25 Å and none at 5.32 Å)", "energy_meV_per_magnetic_atom": -21}, {"order": "spins opposed in all of the Ru–Ru pairs at 5.02 Å, half at 5.25 Å and all at 5.32 Å", "energy_meV_per_magnetic_atom": -16.1}, {"order": "spins opposed in none of the Ru–Ru pairs at 5.02 Å, half at 5.25 Å and all at 5.32 Å", "energy_meV_per_magnetic_atom": -14.4}, {"order": "spins opposed in all of the Ru–Ru pairs at 5.02 Å, all at 5.25 Å and none at 5.32 Å", "energy_meV_per_magnetic_atom": -13.4}, {"order": "parallel spins", "energy_meV_per_magnetic_atom": 0}]}, "structure": {"cell": {"a": 5.019, "b": 5.318, "c": 9.054, "beta": 121.12}, "sites": [["Li", "2a", 0, 0, 0], ["Sc", "4e", 0.2016, 0.0719, 0.7388], ["Ru", "2d", 0.5, 0, 0.5], ["O", "4e", 0.1306, 0.1917, 0.4366], ["O", "4e", 0.2256, 0.7065, 0.407], ["O", "4e", 0.4285, 0.079, 0.2717]], "relaxed_in": "r²SCAN", "starting_structure": "a calculated one from the Open Quantum Materials Database"}, "ground_state": {"method": "r²SCAN", "program": "dft", "energy_above_hull_meV_per_atom": 37}, "notes_on_the_results": {"notes": ["By their coarse meshes of k-points, the list's energies can be several meV off.", "Spins are parallel out to 5.02 Å, and opposed in all of the Ru–Ru pairs at 5.25 Å and in none at 5.32 Å. The spins form alternating (001) layers, 3.9 Å apart.", "This is the lowest state found from nine collinear starts. The list's distances and energies, per Ru, are from rougher runs with fewer k-points, on the structure relaxed from parallel spins. With the full k-points, and relaxed only where that promised a gain, this state lies 21 meV per Ru below parallel spins. Relaxing this order promised next to no gain, so its structure is the one to which the parallel start relaxed. The list leaves out further states, from −12.5 up.", "Without a U, the gap in r²SCAN of a compound with moments on an open d shell can be several times too narrow.", "The ground state leaves out spin–orbit coupling, which is strong on Ru, and can change or remove the moments, and with them the order and any gap."]}}